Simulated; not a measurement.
{"formula": "Sn", "space_group": "Pm-3m", "property": "plasma frequency and Fermi velocity", "method": {"name": "r²SCAN", "program": "The DFT code and BoltzTraP2 26.3.1", "known_error": "In our tests on 28 metals, its plasma frequencies missed the measured ones by 13% in the median and were mostly too high, most of all in the magnets Fe and FeSn, at 1.7 and 2.6 times the measured."}, "notes": ["BoltzTraP2 interpolated the bands from 572 irreducible k-points. The sums over the Fermi surface are at 300 K, without spin–orbit coupling. The plasma frequency is Drude's, unscreened. All electrons are taken to have one mean free path λ, which isn't calculated. Correlations that make electrons heavier are left out.", "The remaining notes are on the crystal's structure and ground state.", "r²SCAN puts grey tin, the reference for Sn, about 0.1 eV per atom too far below white tin, the metal (against the real difference in Mehl et al., arXiv:2010.07168). So a metal's formation energy can be about 0.1 eV too high for each Sn atom, as our fit to measured intermetallics also finds, with a wide scatter. That changes its energy above the hull only where elemental Sn is a competing phase."], "caution": "The crystal's structure or ground state is in some doubt; see the notes after the results.", "structure": {"cell": {"a": 3.056}, "sites": [["Sn", "1a", 0, 0, 0]], "relaxed_in": "r²SCAN", "starting_structure": "a calculated one from the Open Quantum Materials Database"}, "values": {"plasma_frequency_eV": 10.4, "rms_fermi_velocity_1e5_m_per_s": 14.8, "resistivity_times_mean_free_path_1e-16_ohm_m2": 7.02}, "ground_state": {"method": "r²SCAN", "program": "dft", "energy_above_hull_meV_per_atom": 142, "magnetic_order": "none"}, "notes_on_the_results": {"notes": ["On their own k-mesh, these sums have 0.54 states per eV and atom at the Fermi level.", "The remaining notes are on the crystal's structure and ground state.", "Another structure of this formula, a measured one (COD 9008568) in space group Fd-3m, lies 142 meV per atom below the crystal."]}, "run_times": {"this_property": ["r²SCAN single point with band energies, 5 runs (1 atom, 1,458 k-points): from 4 s (bands at 110 k-points) to 6 s (bands at 572 k-points) on 4 vCPUs (AMD EPYC), summing to 23 s.", "BoltzTraP2, band interpolation and Boltzmann transport, 3 runs (1 atom): from 7 s (2 bands, 110 irreducible k-points) to 11 s (4 bands, 572 irreducible k-points) on 4 vCPUs (Intel Xeon), summing to 27 s.", "Together these used 3.3 vCPU-minutes."]}}